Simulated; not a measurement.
{"property": "core-level binding energies and their shifts (XPS)", "surface": "hydroxylated hexagonal La₂O₃(0001), with 10.0 OH per nm²", "species": "What this step leaves on the surface.", "step": "Co-reactant's ligand exchange, on hydroxylated hexagonal La₂O₃(0001), with 10.0 OH per nm²: first AlEt₃ monomer binds at O–H and loses Et as C₂H₆; and in this step H₂O replaces the grafted group's Et with OH, releasing C₂H₆", "equation": "O–AlEt₂* + H₂O → O–AlEt(OH)* + C₂H₆", "notation": "A star marks what is bound to the surface. The atoms before a grafted atom count the surface's hydrogens that its ligands have taken, and it may be bonded to more. Et is ethyl.", "molecules": ["AlEt₃, triethylaluminium", "H₂O, water", "C₂H₆, ethane"], "structure_from": "r²SCAN+rVV10 in our DFT code relaxed it, after a search with a learned potential. In that functional the step's energy is -2.02 eV, where a negative one is downhill. That doesn't show that the step occurs, and the product may have lower forms.", "series": ["Core levels after a step on several surfaces: first AlEt₃ monomer binds at X–H and loses Et as C₂H₆; and in this step H₂O replaces the grafted group's Et with OH, releasing C₂H₆, changing the surface", "Core levels after a step on hydroxylated hexagonal La₂O₃(0001), with 10.0 OH per nm²: first AlL₃ binds at O–H and loses L as HL; and in this step H₂O replaces the grafted group's L with OH, releasing HL, changing the ligand L"], "slab": "The slab was cut from the bulk crystal, with 2 layers of five planes, of which the lowest is held. Water was split on it, at places that were sought with the learned potential PET-MAD and ranked in r²SCAN+rVV10. Its top layer is an oxyhydroxide, with one OH in twelve buried. Its back is bare and relaxed. Here its cell has 61 O, 36 La, 17 H, Al and 2 C in all, on 1.20 nm², which makes 0.83 of the added species per nm². The ending has many forms. This is the lowest that a search found in this cell, and an adsorbate may bring about a lower one. The clean face is metastable, as a rearranged form of a slab of 108 atoms lies about 0.2 eV lower in r²SCAN+rVV10.", "definition": "A binding energy is the energy that takes one electron out of that atom's core shell, with the other electrons relaxed and the nuclei held, as in the main line of an X-ray photoelectron spectrum (XPS). It counts from the clean face's vacuum level, with the substrate's own lines held where they are on the clean face, as spectra are aligned in practice. A measured spectrum counts from the sample's Fermi level, and so lies several eV lower, so it's the distances between the lines here, the substrate's included, that compare with one. A shift is this line less the other, so that a positive one is a higher binding energy. Its initial-state part is the change in the depth of the shell's Kohn–Sham level without a hole, and its final-state part is the rest, which is negative where the hole is better screened. Satellites, multiplets and vibrations are left out.", "method": "Plane-wave PAW DFT in VASP 6.6.1, in r²SCAN, HSE06 and PBEsol, all on that one structure, with a cutoff of 450 eV, real-space projectors, Gaussian smearing of 0.05 eV, the Γ point, and the Coulomb kernel cut off across the vacuum. The PAW files are O, La, H, Al_GW and C. Each energy is the difference of two self-consistent total energies, with and without the hole (ΔSCF). The hole is spherical and has no spin, and the rest of the core is frozen. The runs have no spin. The electron leaves the slab. Our own classical correction turns the thin slab, with a hole in every cell, into a thick solid with one hole. It treats the hole as a charge in a layered dielectric (after Komsa and Pasquarello, Phys. Rev. Lett. 110, 095505, 2013), whose permittivity is the slab's own answer to a field in r²SCAN. With a hole the bands' fillings are held, with few or no empty bands, so VASP's warnings of too few bands and of their order are expected. The energy is minimised until a step gains under 3 meV, or for at most 16 steps (twice, if those still gain over 30), in PBEsol from the ground state's orbitals, and then in each other functional from the last one's. That aims at the state which grows out of the ground state, though where the hole pulls an empty level down, electrons can drift into it. Charges are Bader's, from critic2, and count the hole's own. They're only a rough guide to a shift, since a hole makes its atom's basin swell, and the border between two atoms of one element moves easily. So a species' gain of Bader electrons overstates what the hole draws from the slab, most of all where its atom is bonded to the surface. A bond here is a distance within about 0.4 Å of the sum of two covalent radii. For H that is 0.3 Å, so a line's fragment may be named without an H that bridges to the surface.", "scale": "The calculation gives only differences, so each functional is made to match one measured line of each element, which no shift depends on: Al 2p3/2 at 72.7 eV from the Fermi level in aluminium (as given by Preobrajenski et al., 2021), with HSE06 made to match r²SCAN on AlCl3 gas instead; O 1s at 539.9 eV in H2O gas (as given by Ozaki et al., 2016); C 1s at 290.84 eV in CH4 gas (as given by Wang and Chong, 2025). ", "known_errors": "Our lab check was on OH, water and small molecules on oxides, half of them on TiO₂. r²SCAN missed 14 measured shifts between two lines of one element in one sample by 0.30 eV on average, or 11% of their mean size (HSE06 by 0.31 eV and PBEsol by 0.29 eV), and by 1.1 at most, and had the right sign in 14 of the 14 of 0.2 eV or more. It missed 4 distances between lines of unlike elements by 0.34 eV on average, or 0.16% (HSE06 by 0.26 eV and PBEsol by 0.53 eV), and by 0.5 at most. That met our own marks. It had no case like this one, with such a species on this sort of substrate, so these values' errors may be larger. The scale of Al is set in a metallic crystal, and carries over to other materials less well. On such scales r²SCAN's binding energies of gases were off from measurements by -0.1 to +0.1 eV for Sn, -1.2 to -0.3 eV for Ti, -1.1 to -0.3 eV for Cr, +0.3 to +0.4 eV for Fe and +0.2 to +0.9 eV for Co (at most 0.3%), and no other element was tested. A distance between such a line and another element's has that error too, and shifts between like compounds should be surer. On the molecules by which we chose the PAW files, r²SCAN's shifts differed on average from those of all-electron PySCF, whose whole core relaxes, by 0.15 eV for Al (6%; 6 molecules; 0.09 eV in the final-state part alone), 0.03 eV for O (2%; 8 molecules; 0.05 eV in the final-state part alone) and 0.05 eV for C (1%; 10 molecules; 0.03 eV in the final-state part alone). In tests on a few insulators and semiconductors, a line moved by 0.03 eV on average and 0.16 at most with the holes twice as far apart, at the same coverage (21 holes, in PBEsol); by 0.03 eV on average and 0.10 at most with a thicker slab (9 holes, in PBEsol); by 0.01 eV on average and 0.08 at most with a finer k-mesh (15 holes, in PBEsol); by 0.03 eV on average and 0.13 at most with a cutoff of 600 eV and exact projectors (9 holes, in r²SCAN). Between our thin slabs of one compound, the distance of the substrate's own lines from each other varies by up to about 0.4 eV (0.7 in SrTiO₃). No shift of a surface species from a free molecule was checked against measurements, and such a one also has the error of the face's vacuum level. The lines are for this coverage, and include the field of the species in the other cells. In three PBEsol tests outside metals, a quarter of the coverage moved a line by 0.14 to 0.37 eV, or 14 to 27% of the species' change to the vacuum level. A line also depends on its structure: bonds 0.02 Å shorter moved one molecule's Hf 4f by 0.22 eV.", "not_calculated": "La's line, which charge transfer splits in two.", "substrate": {"about": "Its own lines are of a hole on one atom near the clean slab's middle, which is only 6 Å under its outermost atoms, moved by their initial-state shifts to the mean of that element's atoms there.", "doubt": "The energy of the hole in O was slow to settle, so such a line, and the shifts from it, are less sure.", "binding_energy_eV": {"O 1s": {"r²SCAN": 532.08, "HSE06": 532.0, "PBEsol": 532.34}}, "standard_deviation_of_those_atoms'_levels_in_r²SCAN_eV": {"O": 0.11}, "electronic_permittivity_in_the_slab's_middle_in_r²SCAN": 4.2, "change_of_the_vacuum_level_from_the_clean_face's_in_r²SCAN_eV": 0.31}, "lines": [{"line": "Al 2p3/2", "atom": "Al1", "which_is": "Al in C2H6AlO, bonded to O and C, and to 2 O of the surface", "atoms_like_it_with_itself": 1, "bond_lengths_ang": {"O": [1.79], "C": [1.98], "surface O": [1.75, 1.79]}, "height_over_the_clean_face's_outermost_heavy_atom_ang": 0.8, "doubt": "Its energy was slow to settle, as La₂O₃'s is without a hole too, and so is a little less sure.", "binding_energy_eV": {"r²SCAN": 76.93, "HSE06": 76.88, "PBEsol": 76.8}, "shifts": [{"from": "free AlEt3's Al bonded to 3 C", "eV": {"r²SCAN": -1.97, "HSE06": -1.99, "PBEsol": -2.08}, "initial-state_part_in_r²SCAN_eV": -1.05, "final-state_part_in_r²SCAN_eV": -0.92}], "in_r²SCAN": {"bader_charge_without_and_with_the_hole_e": [2.41, 2.73], "species'_gain_of_bader_electrons_with_the_hole": 0.31, "correction_for_the_hole's_images_already_included_eV": 3.19}}, {"line": "O 1s", "atom": "O2", "which_is": "O in C2H6AlO, bonded to H and Al, and to La of the surface", "atoms_like_it_with_itself": 1, "bond_lengths_ang": {"H": [0.96], "Al": [1.79], "surface La": [2.82]}, "hydrogen_bonds": ["accepted from O, 2.17 Å from the H", "accepted from O, 2.04 Å from the H"], "height_over_the_clean_face's_outermost_heavy_atom_ang": 1.0, "doubt": "Its energy was slow to settle, as La₂O₃'s is without a hole too, and so is a little less sure.", "binding_energy_eV": {"r²SCAN": 535.93, "HSE06": 535.89, "PBEsol": 535.92}, "shifts": [{"from": "the substrate's own line", "eV": {"r²SCAN": 3.85, "HSE06": 3.88, "PBEsol": 3.58}, "initial-state_part_in_r²SCAN_eV": 1.83, "final-state_part_in_r²SCAN_eV": 2.02}, {"from": "free H2O's O bonded to 2 H", "eV": {"r²SCAN": -3.97, "HSE06": -4.01, "PBEsol": -3.98}, "initial-state_part_in_r²SCAN_eV": -1.29, "final-state_part_in_r²SCAN_eV": -2.68}], "in_r²SCAN": {"bader_charge_without_and_with_the_hole_e": [-1.44, -0.84], "species'_gain_of_bader_electrons_with_the_hole": 0.15, "correction_for_the_hole's_images_already_included_eV": 3.22}}, {"line": "C 1s", "atom": "C3", "which_is": "C in C2H6AlO, bonded to 2 H, C and Al", "atoms_like_it_with_itself": 1, "bond_lengths_ang": {"H": [1.1, 1.1], "C": [1.54], "Al": [1.98]}, "height_over_the_clean_face's_outermost_heavy_atom_ang": 2.3, "doubt": "Its energy was slow to settle, as La₂O₃'s is without a hole too, and so is a little less sure.", "binding_energy_eV": {"r²SCAN": 287.84, "HSE06": 287.91, "PBEsol": 287.94}, "shifts": [{"from": "free AlEt3's C bonded to 2 H, C and Al", "eV": {"r²SCAN": -1.52, "HSE06": -1.49, "PBEsol": -1.54}, "initial-state_part_in_r²SCAN_eV": -0.7, "final-state_part_in_r²SCAN_eV": -0.82}], "in_r²SCAN": {"bader_charge_without_and_with_the_hole_e": [-0.59, -1.29], "species'_gain_of_bader_electrons_with_the_hole": 0.12, "correction_for_the_hole's_images_already_included_eV": 3.46}}, {"line": "C 1s", "atom": "C4", "which_is": "C in C2H6AlO, bonded to 3 H and C", "atoms_like_it_with_itself": 1, "bond_lengths_ang": {"H": [1.1, 1.1, 1.1], "C": [1.54]}, "height_over_the_clean_face's_outermost_heavy_atom_ang": 2.3, "doubt": "Its energy was slow to settle, as La₂O₃'s is without a hole too, and so is a little less sure.", "binding_energy_eV": {"r²SCAN": 289.05, "HSE06": 289.09, "PBEsol": 289.01}, "shifts": [{"from": "free AlEt3's C bonded to 3 H and C", "eV": {"r²SCAN": -1.3, "HSE06": -1.26, "PBEsol": -1.35}, "initial-state_part_in_r²SCAN_eV": -0.3, "final-state_part_in_r²SCAN_eV": -1.0}], "in_r²SCAN": {"bader_charge_without_and_with_the_hole_e": [0.02, -1.07], "species'_gain_of_bader_electrons_with_the_hole": 0.1, "correction_for_the_hole's_images_already_included_eV": 3.46}}, {"line": "O 1s", "atom": "O5", "which_is": "surface O bonded to H and 2 La, and to Al of the species", "atoms_like_it_with_itself": 1, "bond_lengths_ang": {"H": [0.98], "La": [2.59, 2.9], "species Al": [1.79]}, "hydrogen_bonds": ["donated to O, 1.88 Å from the H"], "height_over_the_clean_face's_outermost_heavy_atom_ang": 0.2, "doubt": "Its energy was slow to settle, as La₂O₃'s is without a hole too, and so is a little less sure.", "binding_energy_eV": {"r²SCAN": 535.32, "HSE06": 535.26, "PBEsol": 535.28}, "shifts": [{"from": "the substrate's own line", "eV": {"r²SCAN": 3.24, "HSE06": 3.26, "PBEsol": 2.95}, "initial-state_part_in_r²SCAN_eV": 1.66, "final-state_part_in_r²SCAN_eV": 1.58}], "in_r²SCAN": {"bader_charge_without_and_with_the_hole_e": [-1.51, -0.91], "correction_for_the_hole's_images_already_included_eV": 3.08}}, {"line": "O 1s", "atom": "O6", "which_is": "surface O bonded to 3 La, and to Al of the species", "atoms_like_it_with_itself": 1, "bond_lengths_ang": {"La": [2.47, 2.51, 2.59], "species Al": [1.75]}, "height_over_the_clean_face's_outermost_heavy_atom_ang": -0.8, "doubt": "Its energy was slow to settle, as La₂O₃'s is without a hole too, and so is a little less sure.", "binding_energy_eV": {"r²SCAN": 532.88, "HSE06": 532.83, "PBEsol": 533.04}, "shifts": [{"from": "the substrate's own line", "eV": {"r²SCAN": 0.8, "HSE06": 0.83, "PBEsol": 0.7}, "initial-state_part_in_r²SCAN_eV": 0.14, "final-state_part_in_r²SCAN_eV": 0.66}], "in_r²SCAN": {"bader_charge_without_and_with_the_hole_e": [-1.52, -0.89], "correction_for_the_hole's_images_already_included_eV": 2.98}}], "agreement_of_the_functionals": {"shifts_whose_sign_they_agree_on": 7, "shifts_whose_sign_they_disagree_on": 0, "their_mean_span": "0.15 eV, or 6% of the shifts' mean size"}, "clean_face's_top_atoms'_binding_energies_in_r²SCAN_eV": ["O bonded to H and 2 La, 0.0 Å deep: 534.17", "O bonded to H and 3 La, 0.3 Å deep: 534.66", "O bonded to 4 La, 2.4 Å deep: 532.16", "O bonded to 6 La, 3.3 Å deep: 531.82", "O bonded to 5 La, 3.2 Å deep: 531.90"], "structure": {"about": "In Å, with z along the outward normal. The atoms with lines are numbered, and the rest of the species and the slab's nearest atoms follow.", "cell_ang": [[11.786, 0.0, 0.0], [-5.893, 10.207, 0.0], [0.0, 0.0, 25.0]], "atoms": ["Al1 0.00 0.00 0.00", "O2 0.32 1.75 0.23", "C3 0.57 -1.07 1.57", "C4 2.09 -1.32 1.57", "O5 -1.69 -0.07 -0.59", "O6 0.75 -0.34 -1.55", "H 2.44 -1.83 2.47", "H 2.40 -1.93 0.72", "H 2.65 -0.38 1.50", "H 0.29 -0.53 2.48", "H 0.04 -2.02 1.65", "H 1.01 1.97 0.86", "H -2.58 -0.13 -0.19", "H 0.43 3.73 -0.24", "H 0.52 -2.85 -0.18", "H -1.41 2.70 -0.69", "La 0.59 1.89 -2.57", "La 2.54 -1.81 -2.54", "La -1.21 -1.72 -2.52", "H 4.32 -0.67 -0.56", "H 4.61 -3.13 -0.11", "O -4.38 0.01 -0.74", "H -3.27 -2.38 -0.20", "O 0.56 -3.14 -1.09", "O 0.66 4.33 -0.95", "La -3.27 1.32 -2.58", "O -1.64 2.87 -1.61", "O 4.56 -2.99 -1.06", "O -3.24 -2.78 -1.07", "O 2.58 0.25 -4.08", "O -1.08 0.75 -3.92", "O 0.75 -2.45 -4.04", "O -3.30 -0.98 -3.31", "O 4.32 -0.22 -1.41", "H -5.04 0.45 -0.20"]}, "run_times": ["the ground state of a slab in VASP, in PBEsol and then r²SCAN and then HSE06, with its answer to a field (117 atoms): 3,981 s on 16 vCPUs (Intel Xeon).", "a core hole of a slab in VASP, in PBEsol and then r²SCAN and then HSE06, 6 runs (117 atoms): 1,740 to 3,004 s each on 16 vCPUs (AMD EPYC, Intel Xeon)."]}